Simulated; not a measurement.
{"formula": "Zn2GeO4", "space_group": "R-3", "property": "an insulator's quasiparticle gap, as photoemission measures it", "method": {"name": "G₀W₀, starting from the crystal as relaxed in r²SCAN", "program": "dft", "settings": {"start": "PBE"}, "as_run": ["G₀W₀ from PBE, by the DFT code, on the structure that r²SCAN relaxed in the DFT code, with the screening's full dependence on frequency and without spin–orbit coupling or phonons. G₀W₀'s gap includes the effect of the self-energy's off-diagonal terms."], "by_quantity": ["band gap, least direct gap: G₀W₀ from PBE"], "in_general": "One step of many-body perturbation theory corrects a starting functional's band edges for screened exchange and correlation. Excitons, phonons and spin–orbit coupling, which usually lower absorption edges, are left out. Started from r²SCAN it averaged 0.1 eV above 24 simple solids' measured gaps, and started from HSE06 0.3, scattering by 0.2. Those tests extrapolated the basis, where this calculation takes the DFT code's correction for it, and their errors needn't hold where compact d or f levels form a band edge. None of these tests had the self-energy's off-diagonal terms. The DFT code calculates the quasiparticle levels. Our own scripts extrapolate them in k-points, apply the DFT code's correction for the incomplete basis and the effect of its off-diagonal terms, interpolate the corrections onto the crystal's denser bands, and for heavy atoms may estimate spin–orbit coupling from its effect in r²SCAN.", "caveats": ["One step of GW depends on its start. From PBE it usually leaves gaps too narrow, most with shallow filled d levels, or where it more than doubles PBE's gap."]}, "caution": "Some of these results are doubtful; see the notes after them.", "values": {"band_gap_by_G₀W₀_from_PBE_in_eV": 4.69, "least_direct_gap_by_G₀W₀_from_PBE_in_eV": 4.69, "excess_of_the_least_direct_gap_over_the_band_gap_by_G₀W₀_from_PBE_in_eV": 0}, "structure": {"cell": {"a": 14.249, "c": 9.516}, "sites": [["Zn", "18f", 0.0215, 0.2117, 0.0843], ["Zn", "18f", 0.0243, 0.2152, 0.4172], ["Ge", "18f", 0.0196, 0.2143, 0.7498], ["O", "18f", 0.0027, 0.3279, 0.7485], ["O", "18f", 0.0842, 0.2088, 0.9037], ["O", "18f", 0.0877, 0.2106, 0.5976], ["O", "18f", 0.1015, 0.2142, 0.2501]], "relaxed_in": "r²SCAN", "starting_structure": "a measured one from the Crystallography Open Database"}, "notes_on_the_results": {"notes": ["G₀W₀ from PBE, by the DFT code, on the structure that r²SCAN relaxed in the DFT code, with the screening's full dependence on frequency and without spin–orbit coupling or phonons. G₀W₀'s gap includes the effect of the self-energy's off-diagonal terms.", "Band gap by G₀W₀: 4.69 eV, direct, at Γ. Other k-points, in another valley or along a flat band, lie so near an edge in energy that whether the gap is direct is too close to tell. Taken at face value, the valence band is 0.04 eV lower at the zone-boundary point k = (0.5, 0.5, 0) than at Γ. Here k is in the reciprocal axes of the conventional cell.", "In PBE, G₀W₀'s two edge states lie 2.20 eV apart. With bare exact exchange in place of PBE's exchange and correlation they would lie 13.0 eV apart, so screening and the bands' mixing together take back 8.3 eV. The quasiparticles' weights Z are 0.75 at the top and 0.82 at the bottom.", "Convergence: 8 k-points, with the screening and the empty bands cut off at 100 eV, give an unconverged 4.16 eV between the two states that form the edges once the basis is corrected, but before the bands mix. Extrapolating the mesh, from 4 and 8 points, changes that by +0.06 eV. The DFT code's own correction for the incomplete basis, taken from two further runs on that finer mesh, one without it and one with it and with the program's own choice of bands and screening cutoff, changes it by +0.55 eV. The self-energy's off-diagonal terms, which let the bands mix, are from one more run on that mesh, and change the gap by −0.08 eV. The numerical error is about ±0.26 eV, mostly from the basis. That error's share from the basis isn't measured for this crystal, but is taken as 40% of the correction, and at least 0.25 eV. That of the mixing isn't estimated, and is left out.", "Where PBE mixes Zn's filled 3d levels into the valence top, the off-diagonal terms can undo part of that and raise the top, though no second code has checked by how much. The weights Z, the gaps between the same states and any remark on the bands' order are for the states before they mix. The compact d levels of Zn converge very slowly with the basis in GW, so where they form a band edge, the gap rests on the DFT code's correction for that basis, and may be off by a few tenths of an eV. But its accuracy isn't established for Zn, where the error may be larger. Spin–orbit coupling changes r²SCAN's gap by under 0.02 eV.", "The self-energy's off-diagonal terms, which G₀W₀ usually leaves out, are included here. They change its band gap by −0.08 eV, and that figure may be off by an amount that isn't measured for this crystal."], "on_the_method": {"caveats": ["Where PBE mixes Zn's filled 3d levels into the valence top, the off-diagonal terms can undo part of that and raise the top, though no second code has checked by how much. The weights Z, the gaps between the same states and any remark on the bands' order are for the states before they mix. The compact d levels of Zn converge very slowly with the basis in GW, so where they form a band edge, the gap rests on the DFT code's correction for that basis, and may be off by a few tenths of an eV. But its accuracy isn't established for Zn, where the error may be larger.", "The self-energy's off-diagonal terms, which G₀W₀ usually leaves out, are included here. They change its band gap by −0.08 eV, and that figure may be off by an amount that isn't measured for this crystal.", "The numerical error is about ±0.26 eV, mostly from the basis. That error's share from the basis isn't measured for this crystal, but is taken as 40% of the correction, and at least 0.25 eV. That of the mixing isn't estimated, and is left out."], "uncertainty_of_the_calculation": {"band gap": "0.26 eV"}}}, "run_times": {"this_calculation": ["G₀W₀@PBE quasiparticle energies with their ground state, 2 runs (42 atoms, 1,452 bands, 100 eV screening cutoff): 4.6 min (4 k-points) and 11 min (2×2×2 k-mesh) on 16 vCPUs (AMD EPYC).", "G₀W₀@PBE quasiparticle energies without the basis correction, with their ground state (42 atoms, 2×2×2 k-mesh, 1,452 bands, 100 eV screening cutoff): 2.0 min on 16 vCPUs (Intel Xeon).", "G₀W₀@PBE quasiparticle energies with the basis correction, with their ground state (42 atoms, 2×2×2 k-mesh, 917 bands, 101 eV screening cutoff): 76 s on 16 vCPUs (Intel Xeon).", "G₀W₀@PBE quasiparticle energies with the basis correction and off-diagonal terms, with their ground state (42 atoms, 2×2×2 k-mesh, 917 bands, 101 eV screening cutoff): 44 s on 16 vCPUs (Intel Xeon).", "r²SCAN single point with band energies (42 atoms, 3×3×3 k-mesh, bands at 1 k-point): 9 s on 16 vCPUs (Intel Xeon).", "r²SCAN+SOC single point with band energies (42 atoms, 3×3×3 k-mesh, with a search for the band edges over many further k-points): 27 s on 16 vCPUs (AMD EPYC).", "Together these used 5.4 vCPU-hours."]}}